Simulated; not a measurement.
{"formula": "CaPd2P2", "space_group": "I4/mmm", "property": "shifts of the vibrations at Γ with pressure", "method": {"name": "harmonic modes at Γ, from force constants by perturbation theory in r²SCAN, in cells with 2% less and more volume, with the shape and atoms relaxed", "program": "The DFT code, with our own scripts for the modes and their slopes", "known_error": "In our only test on a metal, Sb, the slope was nearly twice the measured one, while in 14 insulators without moments, half of 62 measured slopes, all under 10 cm⁻¹ per GPa, were met within 0.4."}, "notes": ["A Grüneisen parameter is −d ln ν/d ln V, and a slope is that times the frequency over the bulk modulus, both at zero pressure and 0 K.", "In our tests, two codes' Grüneisen parameters differed by up to 0.15 for lines above 170 cm⁻¹, and mostly by up to 0.4 for those from 90 to 150, and none under 90 was compared. For a line near 90 cm⁻¹ that pressure softens fast, they were −5.9 and −4.4.", "In our tests on 20 non-magnetic metals in r²SCAN, 1.5 times the k-points along each axis changed the highest line's Grüneisen parameter by 3% or less in 18, and by 10 and 14% in the other two.", "The k-points can move a metal's low modes far: in our tests a denser mesh raised one by half in one metal, and made a large imaginary one real in another."], "caution": "Some of these results are doubtful; see the notes after them.", "values": {"highest_mode_slope_cm-1_per_GPa": 9.2, "highest_mode_gruneisen_parameter": 2.44, "least_gruneisen_parameter_of_modes_from_50_cm-1": 1.64, "modes": [{"frequency_cm-1": 69, "symmetry": "B1g", "allowed_in": "Raman", "gruneisen_parameter": 3.9, "slope_cm-1_per_GPa": 2.3, "kinetic_energy_and_motion": "Pd 100%"}, {"frequency_cm-1": 112, "symmetry": "Eg", "allowed_in": "Raman", "gruneisen_parameter": 3.4, "slope_cm-1_per_GPa": 3.1, "kinetic_energy_and_motion": "Pd 91%"}, {"frequency_cm-1": 149, "symmetry": "Eu", "allowed_in": "infrared", "gruneisen_parameter": 2.6, "slope_cm-1_per_GPa": 3.2, "kinetic_energy_and_motion": "Ca 64%, Pd 26%"}, {"frequency_cm-1": 194, "symmetry": "A2u", "allowed_in": "infrared", "gruneisen_parameter": 2.41, "slope_cm-1_per_GPa": 3.9, "kinetic_energy_and_motion": "Ca 50%, Pd 30%, P 20%"}, {"frequency_cm-1": 208, "symmetry": "A2u", "allowed_in": "infrared", "gruneisen_parameter": 2.14, "slope_cm-1_per_GPa": 3.7, "kinetic_energy_and_motion": "P 61%, Ca 37%; shifts P₂ groups"}, {"frequency_cm-1": 233, "symmetry": "Eu", "allowed_in": "infrared", "gruneisen_parameter": 2.48, "slope_cm-1_per_GPa": 4.8, "kinetic_energy_and_motion": "P 71%, Ca 23%; shifts P₂ groups"}, {"frequency_cm-1": 266, "symmetry": "Eg", "allowed_in": "Raman", "gruneisen_parameter": 1.64, "slope_cm-1_per_GPa": 3.6, "kinetic_energy_and_motion": "P 91%; turns P₂ groups"}, {"frequency_cm-1": 456, "symmetry": "A1g", "allowed_in": "Raman", "gruneisen_parameter": 2.44, "slope_cm-1_per_GPa": 9.2, "kinetic_energy_and_motion": "P 100%; stretches P–P"}], "bulk_modulus_GPa": 121, "percent_change_of_axes_for_1_percent_of_volume": {"a": 0.39, "c": 0.22}}, "structure": {"cell": {"a": 4.143, "c": 9.705}, "sites": [["Ca", "2a", 0, 0, 0], ["Pd", "4d", 0, 0.5, 0.25], ["P", "4e", 0, 0, 0.3884]], "relaxed_in": "r²SCAN", "starting_structure": "a calculated one from the Materials Project"}, "ground_state": {"method": "r²SCAN", "program": "dft", "energy_above_hull_meV_per_atom": 0, "magnetic_order": "none"}, "notes_on_the_results": {"notes": ["If it's really a metal, free electrons largely hide the infrared lines.", "A separate calculation of its harmonic spectrum, by frozen waves, found no imaginary mode at its own wavevectors.", "The remaining notes are on the crystal's structure and ground state.", "Learned potentials relaxed some other structures of this formula and put them higher, and DFT didn't calculate them, so one may still be lower."]}, "run_times": {"this_property": ["r²SCAN relaxation in a fixed cell, 5 runs (5 atoms, 1,125 k-points): from 11 s (1 step) to 18 s (3 steps) on 4 vCPUs (Intel Xeon), summing to 71 s.", "r²SCAN DFPT Γ-point phonons with their ground state, 3 runs (5 atoms, 1,125 k-points): 72 to 97 s each on 16 vCPUs, summing to 4.1 min.", "Together these used 71 vCPU-minutes."]}}